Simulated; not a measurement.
{"film": "amorphous As₂Se₃", "guest": "Ge", "charge": "0", "method": "Plane-wave PAW DFT in our DFT code, at Γ, in fixed periodic cells with one added atom of the guest. Many starts were proposed by a learned potential, and r²SCAN found every structure here, with a cutoff of 330 eV, coarse grids and a held total spin. Energies are single points at those structures, with a free spin and the program's search for lower electronic states, in r²SCAN, r²SCAN+rVV10 and PBEsol at 570 eV, and in HSE06 and DD-PBE0 at 510 eV. (The cutoffs are smooth, and the program's warnings quote their upper ends, 10% higher.) Another method may prefer another site, spin or path than r²SCAN's. DD-PBE0 is PBE0 with 1/ε∞ of exact exchange, here 0.13. A full shell with a wide gap was tested for a magnetic state only in r²SCAN. There is no spin–orbit coupling, and no thermal or zero-point term. A cell's highest filled and lowest empty Kohn–Sham levels are given where they lie at the guest, shifted for its images, which can put them outside the gap.", "cells": "The film is modelled by 6 periodic cells, with no surface, which were chosen from 10 for a low energy and a wide gap. First a learned NEP potential quenched them from the melt at a median rate of about 0.5 K/ps under 0.3 GPa, and the learned PET-MAD-S 1.6 annealed those. r²SCAN, in an earlier build of our DFT code, then aged each by keeping whichever of over 100 local disturbances lowered it, and r²SCAN+rVV10 relaxed it to zero stress. This record uses 2 of them.", "check_against_measurements": "This film and charge haven't been checked. In the method's main check, which it missed, singly charged ions' barriers in SiO₂ and As₂Se₃ were about a quarter too low. Six looser comparisons were from 56% too low to 31% too high, and four disputed or doubtful measurements were missed by factors of 2 to 9.", "known_errors": "Cells' barriers scatter by a median 21% of their mean. A missed chain leaves a barrier too high, and a missed site too low. Searched twice as hard from another seed, 11 barriers under 2.8 eV moved by a mean of 7% (37% at worst). Higher ones are usually too high: 11 moved by a mean of 12% (39% at worst), mostly downwards. The RPA, at r²SCAN's structures, differed from 113 full shells' barriers by a mean of 4%, and VASP's r²SCAN from 14 barriers by 1%. In cells four times as large, 9 barriers at charge +1 moved by a mean of 1.4%, and 3 other saddles weren't found again. Real films have rarer and deeper traps, and other defects, than a few small cells do.", "film_alone": {"atoms_in_a_cell": {"As": 42, "Se": 63}, "density_g_per_cm3": 4.47, "r²SCAN_permittivity_at_Γ_as_a_median_of_three_cells": {"static": 10.57, "optical": 7.47}, "gap_at_Γ_eV": {"r²SCAN": 1.52, "r²SCAN+rVV10": 1.5, "PBEsol": 1.23, "HSE06": 2.0, "DD-PBE0": 2.0}, "flaws_summed_over_these_cells": {"As with 4 bonds": 1, "Se with 3 bonds": 2, "Se with 1 bonds": 1}}, "definitions": "A cell's barrier is the highest top on the lowest chain of hops found that takes the guest from its lowest site to a site at least 10 Å away, and counts from the lowest site. The search, in r²SCAN, pulled the guest from the low sites in many directions, ran elastic bands between some of them, converged the saddles that mattered, and relaxed to both sides of each. The other methods were run only at the first site and r²SCAN's one or two highest tops, so they can miss their own highest. It's that atom's own barrier, with no field and no other defect. The charge is the whole cell's, and the barrier has no correction for its images. The film's strain energy is that of its atoms as they stand, with the guest taken away, over the untouched film. Its lasting change compares the last site with the first, each emptied and relaxed. Two of the film's atoms count as bonded up to 0.33 Å over their covalent radii's sum, unless both are Si, Ge, B or P and they share two or more N, O or C neighbours. A bond is listed as broken or made only if their distance also changes by over 0.5 Å, and a metal's contacts with metals, Si or Ge aren't listed.", "this_charge's_mean_energy_over_the_stablest_at_mid-gap_eV": {"r²SCAN": 0.0, "HSE06": 0.0}, "mean_barrier_eV": {"r²SCAN": 1.39, "r²SCAN+rVV10": 1.37, "PBEsol": 1.03, "HSE06": 1.44, "DD-PBE0": 1.32}, "methods_spread_percent_of_r²SCAN's": 29, "methods_agree_on_the_cells'_order": true, "rates": {"about": "log₁₀ of the rate a second of such a move, from each method's mean barrier, with an assumed prefactor of 10¹³ a second, no field, and the film and the charge unchanged. An error of 0.2 eV is 1.5 powers of ten at 400 °C.", "100 °C": {"r²SCAN": -5.8, "r²SCAN+rVV10": -5.5, "PBEsol": -0.9, "HSE06": -6.4, "DD-PBE0": -4.8, "r²SCAN's_slowest_and_fastest_cells": [-6.2, -5.3]}, "400 °C": {"r²SCAN": 2.6, "r²SCAN+rVV10": 2.7, "PBEsol": 5.3, "HSE06": 2.2, "DD-PBE0": 3.1, "r²SCAN's_slowest_and_fastest_cells": [2.3, 2.9]}}, "by_cell": {"cell 1": {"search": "179 pulls and 10 bands met 125 sites and 7 converged saddles, in 8,385 force calls, of which the last 3,878 gained little or nothing.", "barrier_eV": {"r²SCAN": 1.36, "r²SCAN+rVV10": 1.35, "PBEsol": 1.0, "HSE06": 1.38, "DD-PBE0": 1.31}, "r²SCAN": {"lowest_site": {"film's_bonds_changed": {"broken": {"Se–Se": 1}}, "neighbours_Å": "Se 2.45, Se 2.49, Se 2.79", "guest's_Bader_charge_e": 0.69, "cell's_moment_μB": 0, "film's_strain_energy_eV": 1.82, "atoms_within_3.6_Å_of_the_guest_xyz": "Se -0.31 2.14 1.15; Se 2.45 -0.27 0.39; Se 0.76 1.00 -2.49; Se 0.98 -2.54 -2.09; Se 0.08 -2.99 1.85; As -0.33 -0.99 -3.38; Se -2.77 -0.40 2.23"}, "highest_top": {"distance_from_the_lowest_site_Å": 3.9, "film's_bonds_changed_since_then": {"broken": {"As–Se": 1}}, "neighbours_Å": "Se 2.47, Se 2.60, As 2.64, Se 2.84", "guest's_Bader_charge_e": 0.66, "cell's_moment_μB": 0, "lowest_empty_level": {"over_the_film's_valence_edge_eV": 1.23, "share_on_the_guest": 0.04}, "film's_strain_energy_eV": 2.57, "atoms_within_3.6_Å_of_the_guest_xyz": "Se 1.48 1.63 -1.12; Se -1.64 0.06 -2.01; As 1.56 -2.12 -0.16; Se 0.05 -2.09 -1.92; As -0.87 1.76 2.31; As -0.21 1.85 -2.81; Se -3.11 -0.20 1.53"}, "hops": [{"top_eV": 1.36, "neighbours_at_the_top_Å": "Se 2.47, Se 2.60, As 2.64, Se 2.84", "next_site_eV": 0.15, "neighbours_there_Å": "Se 2.38, Se 2.40, Se 2.45, As 2.52", "guest_moves_Å": 5.7, "film's_largest_move_Å": 1.3, "lesser_sites_passed": 1}, {"top_eV": 1.15, "neighbours_at_the_top_Å": "Se 2.40, Se 2.46, Se 2.56, As 2.72", "next_site_eV": 0.83, "neighbours_there_Å": "Se 2.37, Se 2.48, As 2.75, Se 2.82", "guest_moves_Å": 2.4, "film's_largest_move_Å": 1.1, "lesser_sites_passed": 3}, {"top_eV": 1.17, "neighbours_at_the_top_Å": "Se 2.42, Se 2.72, Se 2.80, As 2.82, Se 2.86", "next_site_eV": 0.31, "neighbours_there_Å": "Se 2.48, Se 2.48, Se 2.71, As 2.99", "guest_moves_Å": 2.7, "film's_largest_move_Å": 0.8}, {"top_eV": 1.32, "neighbours_at_the_top_Å": "Se 2.46, Se 2.71", "next_site_eV": 0.86, "neighbours_there_Å": "Se 2.52, Se 2.54, Se 2.70", "guest_moves_Å": 4.5, "film's_largest_move_Å": 1.8, "lesser_sites_passed": 1}], "film's_bonds_changed_at_the_end": {"broken": {"As–Se": 6, "Se–Se": 1}, "made": {"As–Se": 5, "Se–Se": 1}}, "lasting_change_in_the_film_eV": 0.73}}, "cell 2": {"search": "6 paths that a learned potential proposed, 139 pulls (44 of them drawing together atoms of the film that had lost a bond) and 4 bands met 185 sites and 47 converged saddles, in 12,868 force calls, of which the last 4,982 gained little or nothing.", "barrier_eV": {"r²SCAN": 1.42, "r²SCAN+rVV10": 1.39, "PBEsol": 1.06, "HSE06": 1.5, "DD-PBE0": 1.33}, "r²SCAN": {"lowest_site": {"film's_bonds_changed": {"broken": {"As–Se": 3, "Se–Se": 1}, "made": {"As–Se": 3}}, "neighbours_Å": "Se 2.34, Se 2.37, Se 2.44, As 2.48", "guest's_Bader_charge_e": 0.82, "cell's_moment_μB": 0, "film's_strain_energy_eV": 3.12, "atoms_within_3.6_Å_of_the_guest_xyz": "Se -0.72 -1.67 -1.46; Se -0.78 2.06 -0.88; Se -1.15 -0.30 2.13; As 2.45 0.00 0.39; Se 2.59 2.38 0.65"}, "highest_top": {"distance_from_the_lowest_site_Å": 4.6, "film's_bonds_changed_since_then": {"broken": {"As–Se": 2}, "made": {"As–Se": 6}}, "neighbours_Å": "Se 2.38, Se 2.47", "guest's_Bader_charge_e": 0.7, "cell's_moment_μB": 0, "film's_strain_energy_eV": 2.38, "atoms_within_3.6_Å_of_the_guest_xyz": "Se -1.28 0.87 1.81; Se -1.40 1.05 -1.74; As -2.29 -2.25 0.30; Se 0.69 -3.22 -0.56; Se 3.04 -0.56 1.29; Se 1.41 2.94 -1.11; As 0.64 1.33 3.22"}, "hops": [{"top_eV": 1.42, "neighbours_at_the_top_Å": "Se 2.38, Se 2.47", "next_site_eV": 0.58, "neighbours_there_Å": "Se 2.41, Se 2.59, Se 2.81", "guest_moves_Å": 5.6, "film's_largest_move_Å": 3.3, "lesser_sites_passed": 6}, {"top_eV": 1.14, "neighbours_at_the_top_Å": "Se 2.38, Se 2.75, Se 2.94, Se 2.95", "next_site_eV": 0.43, "neighbours_there_Å": "Se 2.42, Se 2.58, Se 2.87", "guest_moves_Å": 1.0, "film's_largest_move_Å": 1.1}, {"top_eV": 1.18, "neighbours_at_the_top_Å": "Se 2.49, Se 2.59, Se 2.63", "next_site_eV": 0.34, "neighbours_there_Å": "Se 2.49, Se 2.54, Se 2.66", "guest_moves_Å": 1.2, "film's_largest_move_Å": 3.5, "lesser_sites_passed": 2}, {"top_eV": 1.03, "neighbours_at_the_top_Å": "Se 2.47, Se 2.56, Se 2.71", "next_site_eV": 0.29, "neighbours_there_Å": "Se 2.48, Se 2.50, Se 2.62", "guest_moves_Å": 4.1, "film's_largest_move_Å": 1.7, "lesser_sites_passed": 9}, {"top_eV": 0.91, "neighbours_at_the_top_Å": "Se 2.40, Se 2.41", "next_site_eV": 0.24, "neighbours_there_Å": "Se 2.48, Se 2.56, Se 2.68", "guest_moves_Å": 3.0, "film's_largest_move_Å": 1.8}, {"top_eV": 1.06, "top_is": "the highest point of a pull or a band, as no saddle converged", "neighbours_at_the_top_Å": "Se 2.49, Se 2.63, Se 2.95", "next_site_eV": 0.86, "neighbours_there_Å": "Se 2.51, Se 2.52, Se 2.70", "guest_moves_Å": 2.7, "film's_largest_move_Å": 2.2}], "film's_bonds_changed_at_the_end": {"broken": {"As–Se": 9}, "made": {"As–Se": 9}}, "lasting_change_in_the_film_eV": 0.38}}}, "doubts": ["Some of these results are doubtful; see the notes after them."], "notes_on_the_results": {"doubts": ["In cell 1 the guest leaves the film damaged, so a lower way probably exists, which may be a collective one.", "At the lowest site in cell 2, the guest binds to or undoes a flaw of the cell's own (Se with 1 bonds, Se with 3 bonds), which may hold some of the charge, and may be rarer in a real film."]}, "run_times": ["further relaxations at one charge, in r²SCAN at the searches' cutoff, in our DFT code, 2 runs (106 atoms): 135 to 142 s each on one H100.", "a stretch of the search for hops, in r²SCAN at the searches' cutoff, in our DFT code, 3 runs (106 atoms): 326 to 991 s each on one H100.", "single points in r²SCAN, with the search for lower states, in our DFT code, 8 runs (105 to 106 atoms): 211 to 2,937 s each on 8 vCPUs (AMD EPYC 9755).", "single points in r²SCAN, then r²SCAN+rVV10, then PBEsol, with the search for lower states, in our DFT code, 5 runs (106 atoms): 466 to 759 s each on 8 vCPUs (AMD EPYC 9755).", "single points in HSE06, then DD-PBE0, with the search for lower states, in our DFT code, 5 runs (106 atoms): 47 to 54 s each on one H100.", "relaxations of the film with the guest taken out, in r²SCAN at the searches' cutoff, in our DFT code, 2 runs (105 atoms): 518 to 611 s each on 4 vCPUs (AMD EPYC 9755).", "searches for saddles and their ends with a learned potential, and not DFT, 2 runs (106 atoms): 626 to 672 s each on one shared H100.", "saddles from proposed paths, in r²SCAN at the searches' cutoff, in our DFT code (106 atoms): 304 s on one H100."]}